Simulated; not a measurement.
{"formula": "LuGaO3", "space_group": "P6_3/mmc", "property": "lattice thermal conductivity", "of": {"temperature_K": 300}, "method": {"name": "harmonic phonons by finite displacements in r²SCAN", "program": "Our DFT code for the forces and phonopy 4.13 for the interpolation, with our own scripts for the force constants and sums", "known_error": "In our tests of r²SCAN, 11 of 136 crystals with a measured structure had an imaginary mode, and in 7 crystals whose lowest mode was at 20i to 73i cm⁻¹, VASP's lay within 9 cm⁻¹ of it."}, "notes": ["Wavevectors q are in the reciprocal axes of the conventional cell.", "The remaining notes are on the crystal's structure and ground state.", "Another structure of this formula, one from the Materials Project in space group P6_3cm, lies 23 meV per atom below the crystal.", "The gap in r²SCAN is typically 20 to 30% too narrow, by our tests."], "caution": "Some of these results are doubtful; see the notes after them.", "structure": {"cell": {"a": 3.432, "c": 11.675}, "sites": [["Lu", "2a", 0, 0, 0], ["Ga", "2c", "1/3", "2/3", 0.25], ["O", "2b", 0, 0, 0.25], ["O", "4f", "1/3", "2/3", 0.087]], "relaxed_in": "r²SCAN", "starting_structure": "a calculated one from the Alexandria database"}, "values": {"conductivity_W_per_m_K": null}, "ground_state": {"method": "r²SCAN", "program": "our DFT code", "energy_above_hull_meV_per_atom": 36, "magnetic_order": "none"}, "notes_on_the_results": {"notes": ["No conductivity was calculated, since the Boltzmann equation needs every phonon to be real.", "There are imaginary modes at 5 of the 8 wavevectors that were calculated. The lowest calculated mode is 100i cm⁻¹ at q = (1/4, 1/4, 0). It has 74% of its kinetic energy on Lu and 26% on O, and moves the atoms mostly along c. O moves furthest. So the crystal would distort at 0 K, unless zero-point motion prevents it. Heat can make such a structure stable, which harmonic phonons can't show."]}, "run_times": {"this_property": ["Our DFT code, r²SCAN single point, 9 runs (10 atoms, 256 k-points): 10 to 35 s each on 4 vCPUs (AMD EPYC), summing to 4.0 min.", "Our DFT code, r²SCAN single point, 33 runs: from 18 s (20 atoms, 128 k-points) to 72 s (40 atoms, 64 k-points) on 16 vCPUs (AMD EPYC), summing to 22 min.", "Our DFT code, r²SCAN DFPT permittivity and Born charges with their ground state (10 atoms, 98 k-points, further k-points of its own for the field's response): 21 s on 4 vCPUs (AMD EPYC).", "phonopy, phonon spectrum and thermal properties from given force constants (10 atoms): 2 s on 4 vCPUs (Intel Xeon).", "phonopy, phonon density of states from given force constants (10 atoms): 2 s on 4 vCPUs (Intel Xeon).", "Together these used 6.2 vCPU-hours."]}}